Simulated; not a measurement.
{"formula": "Cr2ZrSbO8", "space_group": "Cmmm", "property": "lattice thermal conductivity", "of": {"temperature_K": 300}, "method": {"name": "harmonic phonons by finite displacements in r²SCAN+U", "program": "Our DFT code for the forces and phonopy 4.13 for the interpolation, with our own scripts for the force constants and sums", "known_error": "In our tests of r²SCAN, 11 of 136 crystals with a measured structure had an imaginary mode, and in 7 crystals whose lowest mode was at 20i to 73i cm⁻¹, VASP's lay within 9 cm⁻¹ of it."}, "notes": ["The electrons are smeared by 0.15 eV, which weakens any anomaly that comes from the Fermi surface.", "r²SCAN can invent an imaginary mode in a magnetic metal: in our test it gave a stable ferromagnet (hcp Co) a large one, in two programs.", "The k-points can move a metal's low modes far: in our tests a denser mesh raised one by half in one metal, and made a large imaginary one real in another.", "Wavevectors q are in the reciprocal axes of the conventional cell.", "The values leave out spin–orbit coupling.", "The remaining notes are on the crystal's structure and ground state.", "r²SCAN+U can choose the wrong magnetic order, or give one to a crystal that really has none."], "caution": "Some of these results are doubtful; see the notes after them.", "values": {"conductivity_W_per_m_K": null}, "structure": {"cell": {"a": 6.519, "b": 6.518, "c": 6.215}, "sites": [["Cr", "4k", 0, 0, 0.25], ["Zr", "2b", 0.5, 0, 0], ["Sb", "2c", 0.5, 0, 0.5], ["O", "4g", 0.1821, 0, 0], ["O", "4h", 0.1932, 0, 0.5], ["O", "8n", 0, 0.2993, 0.2608]], "relaxed_in": "r²SCAN+U (U = 1 eV on Cr)", "starting_structure": "a calculated one from the Alexandria database"}, "ground_state": {"method": "r²SCAN+U", "program": "our DFT code", "energy_above_hull_meV_per_atom": 90, "magnetic_order": "ferromagnetic"}, "notes_on_the_results": {"notes": ["No conductivity was calculated, since the Boltzmann equation needs every phonon to be real.", "The imaginary modes weren't calculated again with more k-points, although too few can make one where the bands are steep.", "There are imaginary modes at 2 of the 6 wavevectors that were calculated. The lowest calculated mode is 207i cm⁻¹ at q = (0, 0, 1/2). It has 77% of its kinetic energy on O and 20% on Zr, and moves the atoms mostly along a. O moves furthest. So the crystal, as calculated, would distort at 0 K, unless zero-point motion prevents it. Heat can make such a structure stable, which harmonic phonons can't show.", "The remaining notes are on the crystal's structure and ground state.", "The ground state's Fermi level lies about 0.6 eV below a gap of about 1.3 eV, with 1 hole between them for every 12 atoms.", "The crystal comes out as a metal with its U, which suits insulators: a U favours moments, and an order of charges or orbitals that would open a gap can be missed."]}, "run_times": {"this_property": ["Our DFT code, r²SCAN+U single point, 55 runs (spin-polarised): from 20 s (12 atoms, 512 k-points) to 4.7 min (24 atoms, 256 k-points) on 16 vCPUs, summing to 2.0 h.", "phonopy, phonon spectrum and thermal properties from given force constants (12 atoms): 2 s on 4 vCPUs (AMD EPYC).", "phonopy, phonon density of states from given force constants (12 atoms): 2 s on 4 vCPUs (AMD EPYC).", "Together these used 32 vCPU-hours."]}}